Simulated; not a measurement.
{"property": "binding of a point defect to a dislocation", "host": "InP", "host_structure": "zinc-blende", "dislocation": "perfect screw dislocation", "burgers_vector": "1/2⟨110⟩, 4.18 Å long", "line": "⟨110⟩", "form": "glide set, reconstructed with a double period, which in r²SCAN lies 0.01 eV/Å above the lowest form found", "defect": "Au in place of In", "series": ["Substitutes for In, and its vacancy, at the perfect screw dislocation (glide set) in InP, by defect", "Au in place of In at the dislocations of InP, by dislocation"], "definition": "The defect's energy in the perfect crystal less that at its best place found at the core, each over the same cell without it, so that a positive value means attraction. The defect is defined by the atoms added and removed, and may take any shape. The main value has the Fermi level at the middle of each method's own gap, and on each side the charge that HSE06 makes stable there, among those found. The cores' own bands keep their filling.", "cell": "A periodic cell of 576 atoms, 16.7 Å long along the line, has two straight dislocations of opposite sign. Each lies 20 Å from the nearest other, and the cell was strained to cancel its mean stress, except along the line. They were begun undissociated, and the cell is too small for widely split partials. One dislocation takes the defect.", "method": "Plane-wave PAW DFT in our DFT code, at 0 K, with no vibrations or spin–orbit coupling. Every run has a cutoff of 330 eV (the middle of its fade, and below the program's default for many elements) and Gaussian smearing of 0.01 eV. r²SCAN relaxed the structures, at its own lattice. The values in HSE06 and a dielectric-dependent r²SCAN hybrid (10.3% exact exchange, which is 1/ε∞ in r²SCAN) are single points on those. Each supercell's energy follows our DFT code's search for lower electronic states, magnetic ones included. The reference is a perfect supercell of 576 atoms with the same length along the line. Forces are under 0.02 eV/Å, at the k-point (¼, ¼, ¼). Charged cells have Kumagai and Oba's correction, with r²SCAN's static permittivity (a mean of 12.7), and the two cells are aligned by the potential at the atoms farthest from the cores. A charge counts only where our own test finds its carriers bound to the defect, and not spread through the cell or along a core. A carrier that only a hybrid's own relaxation would trap is missed.", "search": "At the core the learned potential PET-MAD made 64 relaxations, from unlike sites and from random leaps. At each charge of the main search another learned potential relaxed 44 starts. DFT relaxed 27 structures: the lowest of those and some sites picked for their strain or bonding, and at other charges its own lowest and some with a bond opened. The perfect crystal was searched likewise, with 9 in DFT.", "known_errors": "This kind of calculation missed its small check against measurements. In Si, r²SCAN binds neutral O 44% and neutral B 90% more strongly than measured, and neutral Au 53% more weakly, though measurements average over sites. A weaker check of sites, mostly against images of nitride alloys, passed with 9 of 10: in eight cases in GaN, AlN and diamond (four from one experiment) r²SCAN puts the solute on the observed side of the core, as its size alone would, and in GaN it picks the dislocation that gathers more Al, but not the one that gathers more Mg. Binding energies in other hosts, and the charge levels, are unchecked. In 15 repeats, a cell with 1.8 times the atoms changed r²SCAN's binding by 0.025 eV (3%) on average, and by up to 0.08 eV (20%) for a charged dopant in GaAs. In 5, a longer line changed it by 0.016 eV (1%) on average. In 29 random cases, two searches from different seeds, one twice as wide and neither with exchanges of atoms, gave main values within 0.05 eV in 25. For a vacancy and an interstitial in SiC they differed by 0.6 and 0.7 eV (19 and 66%). In 6 cases the energy at some charge differed by over 0.1 eV, so the other charges and the levels are less sure. On 67 bindings in 14 semiconductors, r²SCAN in VASP differed by 0.024 eV (2%) on average, and at most by 0.18 eV (43%), for Cu in InP. That leaves out five in which VASP ended in another spin state, and those in which it gave no value. In 58 tests of r²SCAN, PBEsol and RPBE on small cells, these settings gave forces within 0.5% of those at 600 eV with the default cores.", "charge": {"at_the_core": 0, "in_the_perfect_crystal": -1}, "binding_energy_eV": {"r²SCAN": 1.43, "HSE06": 1.76, "dielectric-dependent r²SCAN hybrid": 1.61}, "agreement": "All find attraction. They span 0.33 eV, or 21% of their mean size.", "by_charge": {"+3": {"r²SCAN at the core": "not calculated", "r²SCAN in the perfect crystal": "leaves holes in a band"}, "+2": {"r²SCAN at the core": "3 P at 2.36–2.44 Å, 0.0 μB, but not stable while the clean core is neutral, so the core itself may hold these carriers", "r²SCAN in the perfect crystal": "4 P at 2.43–2.44 Å, 0.0 μB, and metastable, as freeing carriers to a band gains 0.10 eV"}, "+1": {"r²SCAN at the core": "3 P at 2.33–2.43 Å, 1.0 μB", "r²SCAN in the perfect crystal": "4 P at 2.43–2.45 Å, 3.0 μB", "binding_eV": {"r²SCAN": 1.89, "HSE06": 2.4}}, "0": {"r²SCAN at the core": "3 P at 2.34–2.42 Å, 0.0 μB", "r²SCAN in the perfect crystal": "4 P at 2.44–2.45 Å, 0.0 μB", "binding_eV": {"r²SCAN": 1.63, "HSE06": 2.02}}, "−1": {"r²SCAN at the core": "3 P at 2.34–2.44 Å, 1.0 μB, and metastable, as freeing carriers to a band gains 0.09 eV", "r²SCAN in the perfect crystal": "4 P at 2.45 Å, 1.0 μB"}, "−2": {"r²SCAN at the core": "3 P at 2.35–2.47 Å, 0.0 μB, but not stable while the clean core is neutral, so the core itself may hold these carriers", "r²SCAN in the perfect crystal": "4 P at 2.44–2.45 Å, 0.0 μB"}}, "charge_levels": {"about": "Transitions between the charges that count, in eV above the perfect crystal's valence edge, so with no shallow, hydrogen-like ones. HSE06 has only the charges that r²SCAN makes stable, or nearly so, in or near its gap, at the core or in the crystal. The core's are given only within the window in which the clean core stays neutral, as judged by the clean array's bands and by opening a bond to trap two carriers.", "r²SCAN": {"crystal's_gap": 1.03, "in_the_perfect_crystal": {"+1/0": 0.04, "0/−1": 0.31, "−1/−2": 0.67}, "window": [0.25, 0.93], "at_the_core": {"+1/0": 0.31}, "binding_eV_with_the_Fermi_level_at_the_window's_ends": [1.69, 0.75]}, "HSE06": {"crystal's_gap": 1.36, "in_the_perfect_crystal": {"+1/0": 0.08, "0/−1": 0.42, "−1/−2": 0.83}, "window": [0.55, 1.25], "at_the_core": "none found", "binding_eV_with_the_Fermi_level_at_the_window's_ends": [1.89, 0.77]}}, "by_place": {"about": "r²SCAN's binding at each unlike place that it relaxed, with the charge 0 there and in the perfect crystal.", "columns": ["x from the core's middle (Å)", "y", "the clean site's volume (% over the crystal's)", "nearest atoms", "binding (eV)"], "rows": [[-1.6, 1.1, 10.8, "3 P at 2.34–2.42 Å", 1.63], [-1.6, 1.2, 11.0, "3 P at 2.34–2.42 Å", 1.62], [2.6, 0.7, 5.9, "4 P at 2.43–2.57 Å", 1.09], [-1.5, 1.1, 10.8, "3 P at 2.36–2.41 Å", 1.06], [-1.5, 1.1, 10.8, "3 P at 2.37–2.41 Å", 1.0], [-1.5, 1.1, 10.8, "3 P at 2.37–2.42 Å", 0.92], [-4.8, 0.8, -2.7, "4 P at 2.43–2.47 Å", 0.44], [9.9, -9.5, 0.1, "4 P at 2.43–2.45 Å", 0.05, "between the dislocations"]]}, "structures_in_r²SCAN": {"about": "Of the main states. Atoms are given in Å from the guest, with z along the line, and at the core y normal to {111}. The crystal's nearest neighbours are 2.56 Å apart. A Löwdin charge depends on its basis, and suits only a comparison of the two places.", "clean_core": {"period_ang": 8.35, "in_8.35_ang_of_line": {"rings_of_3_4_5_or_7_atoms": {"5": 4, "7": 8}, "atoms_without_their_four_usual_neighbours": {"In bonded to 1 In and 3 P": 2, "P bonded to 3 In and 1 P": 2}}, "shortest_and_longest_bonds_ang": {"In–P": [2.52, 2.69], "P–P": [2.26, 2.26], "In–In": [2.95, 2.95]}, "least_and_greatest_bond_angle_deg": [90, 128]}, "at_the_core": {"ang_from_the_core's_middle": 2.0, "clean_site's_Voronoi_volume_percent_over_the_crystal's": 10.8, "clean_site's_neighbours": {"In": 1, "P": 3}, "electron's_potential_energy_at_the_clean_site_over_the_far_atoms'_eV": 0.17, "nearest_atoms": "3 P at 2.34–2.42 Å", "ang_off_its_site": 0.94, "host_atoms_that_moved_over_0.3_bonds": 1, "Lowdin_charge_e": 0.55, "moment_added_to_the_cell_muB": 0.0, "atoms": ["Au 0.00 0.00 0.00", "P -1.89 -1.17 0.73", "P 0.42 2.31 -0.18", "P 1.86 -1.31 -0.82", "In -3.04 -0.27 -1.43", "In -0.84 3.12 1.89", "In -0.83 3.18 -2.17", "P 2.07 -1.41 -3.05", "In 4.08 -0.44 0.40", "In -3.23 -0.27 2.64", "P -1.90 -1.11 -3.56", "In 2.81 3.06 -0.70", "In 1.87 -3.81 -0.27", "In -1.78 -3.67 1.21", "P -3.21 2.27 -1.86", "In 0.35 -0.17 -4.48", "P -3.23 2.28 2.30"]}, "in_the_perfect_crystal": {"nearest_atoms": "4 P at 2.45 Å", "ang_off_its_site": 0.0, "host_atoms_that_moved_over_0.3_bonds": 0, "Lowdin_charge_e": 0.72, "moment_added_to_the_cell_muB": 1.0, "guest's_Hirshfeld_moment_muB": 0.22, "charge_correction_eV": 0.06, "atoms": ["Au 0.00 0.00 0.00", "P 1.10 -0.78 -2.05", "P 1.10 -0.78 2.04", "P 0.08 2.45 -0.01", "P -2.28 -0.89 -0.01", "In -1.14 3.36 2.03", "In -3.55 -0.04 2.03", "In 3.52 0.01 -2.08", "In 1.17 -3.32 -2.08", "In 3.52 0.00 2.08", "In 1.17 -3.32 2.08", "In -1.14 3.36 -2.04", "In -3.55 -0.04 -2.04", "In 0.02 -0.02 4.18", "In 0.01 -0.01 -4.19", "In 2.40 3.44 0.00", "In -2.44 -3.41 0.00"]}}, "run_times": ["r²SCAN relaxation of the host alone in the dipole's cell, with a search for lower electronic states, in our DFT code (576 atoms): 54 s on one H200.", "a search of a defect's sites and shapes, with the learned potential PET-MAD, 2 runs (576 atoms): 163 to 265 s each on 16 vCPUs (AMD EPYC 9755, Intel Xeon).", "r²SCAN relaxation of the defect in the dipole's cell, with a search for lower electronic states, in our DFT code, 27 runs (576 atoms): 67 to 227 s each on one H100.", "relaxations with a learned potential, and not DFT, 11 runs (576 atoms): 3 to 9 s each on one shared H100.", "r²SCAN relaxation of the host after the guest has left, in the dipole's cell, with a search for lower electronic states, in our DFT code, 6 runs (576 atoms): 57 to 89 s each on one H100.", "HSE06 single point of the defect in the dipole's cell, with a search for lower electronic states, in our DFT code, 5 runs (576 atoms): 135 to 141 s each on one H100.", "HSE06 single point of the host alone in the dipole's cell, with a search for lower electronic states, in our DFT code (576 atoms): 109 s on one H200.", "r²SCAN relaxation of carriers that the clean core traps, in the dipole's cell, with a search for lower electronic states, in our DFT code, 3 runs (576 atoms): 59 to 450 s each on one H200.", "r²SCAN relaxation of carriers that the clean core traps, in the dipole's cell, with a search for lower electronic states, in our DFT code (576 atoms): 65 s on one H100.", "HSE06 single point of carriers that the clean core traps, in the dipole's cell, with a search for lower electronic states, in our DFT code, 2 runs (576 atoms): 107 to 114 s each on one H200.", "dielectric-dependent r²SCAN hybrid single point of the defect in the dipole's cell, with a search for lower electronic states, in our DFT code (576 atoms): 181 s on one H100.", "dielectric-dependent r²SCAN hybrid single point of the host alone in the dipole's cell, with a search for lower electronic states, in our DFT code (576 atoms): 151 s on one H100.", "r²SCAN relaxation of the host alone in the perfect supercell, with a search for lower electronic states, in our DFT code (576 atoms): 46 s on one H100.", "r²SCAN relaxation of the defect in the perfect supercell, with a search for lower electronic states, in our DFT code, 9 runs (576 atoms): 68 to 383 s each on one H100.", "HSE06 single point of the defect in the perfect supercell, with a search for lower electronic states, in our DFT code, 5 runs (576 atoms): 136 to 1,619 s each on one H100.", "HSE06 single point of the host alone in the perfect supercell, with a search for lower electronic states, in our DFT code (576 atoms): 111 s on one H200.", "dielectric-dependent r²SCAN hybrid single point of the defect in the perfect supercell, with a search for lower electronic states, in our DFT code (576 atoms): 222 s on one H100.", "dielectric-dependent r²SCAN hybrid single point of the host alone in the perfect supercell, with a search for lower electronic states, in our DFT code (576 atoms): 148 s on one H200."]}